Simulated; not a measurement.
{"material": "amorphous Si₅₇H₄₃ at 2.143 g/cm³", "family": "covalent amorphous films", "design": {"base": "Si", "second": "H", "second_percent": 43, "third": null, "third_percent": 0, "fourth": null, "fourth_percent": 0, "packing": 103}, "nominal_atomic_percent": {"H": 43.0, "Si": 57.0}, "method": "Learned potentials (NEPs) cooled 6 melts of about 144 atoms (starting temperature 1800 to 1900 K) at 3.9 to 270 K/ps, at the design's density. Of several coolings of each, the amorphous one of lowest energy was annealed by the learned potential PET-MAD. The amorphous ones were 6 from NEP89. r²SCAN+rVV10 then relaxed each glass's atoms at 0 K. Springs hindered gas molecules from forming while it was hot, and where there is Si they also hinder any O from bonding to C or H. The density is an input. So fast a quench leaves far more dangling bonds than a real film has, and the composition may really crystallise or unmix. VASP then calculated the cells in r²SCAN+rVV10 at one k-point, without spin. A cell counts as relaxed if no force is over 0.15 eV/Å. A learned potential proposes how the ions follow a strain or a field, and directions in which it slides are pinned. That can leave one cell's modulus a fifth too high. The moduli are Voigt's averages, an upper bound. Neighbours are counted within 0.4 Å of the sum of their covalent radii but not across four-membered rings, and their means are over the atoms other than hydrogen. The mean bond length averages each kind of bond's median, and leaves out bonds to hydrogen. The formation energy is from the elements' crystals and molecules, whose runs had their own cutoff and k-meshes, with no correction. The electrons' responses are plain r²SCAN's. The spectrum is of independent electrons on a finer mesh, with the empty bands raised by HSE06's shift. The index is at 633 nm, from ε∞ in a finite field, with that spectrum's dispersion. A defect's absorption can pull a cell's index below √ε∞.", "check_against_measurements": {"summary": "Against measurements on deposited films, at their measured densities, this method's mean error, and its root-mean-square error in a change, were: Young's modulus 15% high and 31% (9 cases, and 4 with no value); index 31% high and 76% (10 cases, and 7 with no value); dielectric constant κ 4% low and 23% (13 cases, and 1 with no value). Over amorphous materials of all sorts, they were 1% high and 2% for 50 bond lengths, and 1% high and 13% for 53 coordination numbers. The index did no better than predicting no change. No formation energy or thermal conductivity was compared.", "properties": {"Young's modulus": {"bar": "missed, with an error in a change of 31%, against a bar of 22% and 143% for predicting no change", "least_change_taken_as_resolved": "37%"}, "dielectric constant κ": {"bar": "missed, with an error in a change of 23%, against a bar of 15% and 40% for predicting no change", "least_change_taken_as_resolved": "27%"}, "mean bond length": {"bar": "missed, with an error in a change of 2.7% among films, against a bar of 2% and 22% for predicting no change", "least_change_taken_as_resolved": "4%"}, "mean coordination number": {"bar": "missed, with an error in a change of 13% (15% among films), against a bar of 10% and 69% for predicting no change", "least_change_taken_as_resolved": "17%"}}, "failed": {"refractive index": "an error in a change of 76%, against a bar of 3.5% and 18% for predicting no change"}}, "density_g_per_cm3": {"mean": 2.143, "standard_error": 0.0, "cells": 6}, "youngs_modulus_gpa": {"mean": 79.028, "standard_error": 1.595, "cells": 6}, "mean_coordination": {"mean": 4.012, "standard_error": 0.005, "cells": 6}, "mean_bond_length_angstrom": {"mean": 2.306, "standard_error": 0.002, "cells": 6}, "formation_energy_ev_per_atom": {"mean": 0.219, "standard_error": 0.005, "cells": 6}, "pressure_gpa": {"mean": 7.433, "standard_error": 0.216, "cells": 6}, "reuss_lower_bound_on_youngs_modulus_gpa": 76.111, "neighbours": {"H": {"Si": {"number": 1.016, "median_distance_angstrom": 1.484}}, "Si": {"H": {"number": 0.767, "median_distance_angstrom": 1.484}, "Si": {"number": 3.245, "median_distance_angstrom": 2.306}}}, "notes_on_the_results": {"remarks": ["Cell 1 gave no response to a field. Its gap in r²SCAN is under 0.25 eV, which is too narrow for a finite field.", "Cell 2 gave no response to a field. Its gap in r²SCAN is under 0.25 eV, which is too narrow for a finite field.", "Cell 3 gave no response to a field. Its ε∞ was very uneven or far too large, as a level in the gap can make it, and is left out.", "HSE06's highest filled and lowest empty levels at Γ, which may be a defect's, lie 0.34, 0.33, 1.00, 1.33 eV apart in the cells. It puts the six levels on each side of the gap 0.40 eV further apart, on average, than r²SCAN does."]}, "run_times": ["melt and quenches on learned NEPs in LAMMPS, and an anneal on PET-MAD-S 1.6, 6 runs (144 to 145 atoms): 6,146 to 6,542 s each on 4 vCPUs (AMD EPYC).", "r²SCAN+rVV10 relaxation in VASP, 6 runs (144 to 145 atoms): 300 to 966 s each on 16 vCPUs (AMD EPYC, Intel Xeon).", "r²SCAN response to a field in VASP, with no result, 2 runs: 35 to 64 s each on 16 vCPUs (AMD EPYC, Intel Xeon).", "r²SCAN+rVV10 elastic constants in VASP, 6 runs (144 to 145 atoms): 503 to 1,052 s each on 16 vCPUs (AMD EPYC, Intel Xeon).", "HSE06 levels in VASP, 4 runs (144 atoms): 67 to 96 s each on 16 vCPUs (AMD EPYC).", "r²SCAN optical spectrum in VASP, 4 runs (144 atoms): 235 to 437 s each on 16 vCPUs (AMD EPYC, Intel Xeon).", "r²SCAN response to a field in VASP, 2 runs (144 atoms): 421 to 1,117 s each on 16 vCPUs (AMD EPYC, Intel Xeon).", "r²SCAN+rVV10 force constants in VASP, 2 runs (144 atoms): 391 to 628 s each on 16 vCPUs (AMD EPYC, Intel Xeon)."]}